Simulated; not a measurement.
{"series": "On fluorinated α-Al₂O₃(0001), with 10.2 F per nm², one Al atom takes one CF₃COO after another", "what_changes": "their number", "about": "These values are gathered from the members' own records, and the series may have further members that aren't given here. A pair of members is compared in the methods that have both. The methods disagree on it if two put it in opposite orders, each by more than any stated margin, and it's otherwise too close to tell if one is within that margin. Signs are counted likewise. A percentage is null where the mean size is within the margin. Agreement between methods doesn't show that they're right.", "quantities": [{"quantity": "the energy to take up the last ligand from its acid, in eV", "methods_and_checks": ["A model of a step in thermal atomic layer etching. Materials and reagents are varied systematically, so this pair needn't be a known or workable etch. Each value is the energy of its equation's right side less the left, so a large positive one is a very unfavourable step. What isn't in square brackets is a gas. Each gas is the one written molecule, though some would condense or form dimers, as those of Al and Ga do strongly. Plane-wave PAW DFT, with no zero-point terms. Learned potentials proposed the structures, r²SCAN+rVV10 converged them, and any other method is a single point on those. RPBE has no dispersion term, so can put a state that dispersion binds, as it does a large adsorbed molecule, far too high. This sort missed our check against the temperatures at which chlorosilanes and TiCl₄ begin to etch fluoride powders, which tests only an order. Over 17 cases, the energy of an atom's whole removal from one flat face in r²SCAN+rVV10 put 28 of 38 like pairs (74%) in the measured order, where the mark was 75% and chance gives 50%. Those cases rest on seven slabs, and no other ligand or sort of surface was tested. With two or more ligands on the atom, one search alone can miss a far lower form. "], "members": [{"member": "1", "note": "[surface] + CF₃COOH → [Al with 1 CF₃COO] + HF. It starts from a rebuilt surface, 0.97 eV below the prepared one in r²SCAN+rVV10, in which the Al atom has moved 5.5 Å and has 3 F and 3 O as neighbours. Its own record lists a doubt.", "r²SCAN+rVV10": -0.79, "HSE06-D3(BJ)": -0.87, "rev-vdW-DF2": -0.7, "RPBE": -0.45, "ωB97M-V": -0.8}, {"member": "2", "note": "[Al with 1 CF₃COO] + CF₃COOH → [Al with 2 CF₃COO] + HF. It starts from a rebuilt surface, 0.97 eV below the prepared one in r²SCAN+rVV10, in which the Al atom has moved 5.5 Å and has 3 F and 3 O as neighbours. Its own record lists a doubt.", "r²SCAN+rVV10": -0.26, "HSE06-D3(BJ)": -0.29, "rev-vdW-DF2": -0.2, "RPBE": 0.32, "ωB97M-V": -0.32}, {"member": "3", "note": "[Al with 2 CF₃COO] + CF₃COOH → [Al with 3 CF₃COO] + HF. It starts from a rebuilt surface, 0.97 eV below the prepared one in r²SCAN+rVV10, in which the Al atom has moved 5.5 Å and has 3 F and 3 O as neighbours. Its own record lists a doubt.", "r²SCAN+rVV10": 0.12, "HSE06-D3(BJ)": 0.23, "rev-vdW-DF2": 0.26, "RPBE": 0.99, "ωB97M-V": 0.07}], "agreement": {"margin": 0.03, "all methods but RPBE": {"on_each_member's_sign": {"agree": 3, "disagree": 0}, "on_each_pair's_order": {"agree": 3, "disagree": 0}}, "all methods": {"on_each_member's_sign": {"agree": 2, "disagree": 1}, "on_each_pair's_order": {"agree": 3, "disagree": 0}}, "HSE06-D3(BJ) against r²SCAN+rVV10": {"on_each_member's_sign": {"agree": 3, "disagree": 0}, "on_each_pair's_order": {"agree": 3, "disagree": 0}, "mean_difference": 0.0, "mean_absolute_difference_as_percent_of_the_mean_size": 18.8, "mean_absolute_difference_in_changes_between_members_as_percent_of_their_mean_size": 20.9}, "rev-vdW-DF2 against r²SCAN+rVV10": {"on_each_member's_sign": {"agree": 3, "disagree": 0}, "on_each_pair's_order": {"agree": 3, "disagree": 0}, "mean_difference": 0.0967, "mean_absolute_difference_as_percent_of_the_mean_size": 24.8, "mean_absolute_difference_in_changes_between_members_as_percent_of_their_mean_size": 8.8}, "ωB97M-V against r²SCAN+rVV10": {"on_each_member's_sign": {"agree": 3, "disagree": 0}, "on_each_pair's_order": {"agree": 3, "disagree": 0}, "mean_difference": -0.04, "mean_absolute_difference_as_percent_of_the_mean_size": 10.3, "mean_absolute_difference_in_changes_between_members_as_percent_of_their_mean_size": 5.5}, "RPBE against r²SCAN+rVV10": {"on_each_member's_sign": {"agree": 2, "disagree": 1}, "on_each_pair's_order": {"agree": 3, "disagree": 0}, "mean_difference": 0.597, "mean_absolute_difference_as_percent_of_the_mean_size": 153.0, "mean_absolute_difference_in_changes_between_members_as_percent_of_their_mean_size": 58.2}}}, {"quantity": "the energy for the atom to leave with its ligands, in eV", "methods_and_checks": ["A model of a step in thermal atomic layer etching. Materials and reagents are varied systematically, so this pair needn't be a known or workable etch. Each value is the energy of its equation's right side less the left, so a large positive one is a very unfavourable step. What isn't in square brackets is a gas. Each gas is the one written molecule, though some would condense or form dimers, as those of Al and Ga do strongly. Plane-wave PAW DFT, with no zero-point terms. Learned potentials proposed the structures, r²SCAN+rVV10 converged them, and any other method is a single point on those. RPBE has no dispersion term, so can put a state that dispersion binds, as it does a large adsorbed molecule, far too high. This sort missed our check against the temperatures at which chlorosilanes and TiCl₄ begin to etch fluoride powders, which tests only an order. Over 17 cases, the energy of an atom's whole removal from one flat face in r²SCAN+rVV10 put 28 of 38 like pairs (74%) in the measured order, where the mark was 75% and chance gives 50%. Those cases rest on seven slabs, and no other ligand or sort of surface was tested. With two or more ligands on the atom, one search alone can miss a far lower form. "], "members": [{"member": "1", "note": "[Al with 1 CF₃COO] → [vacancy] + AlF₂(CF₃COO). It starts from a rebuilt surface, 0.97 eV below the prepared one in r²SCAN+rVV10, in which the Al atom has moved 5.5 Å and has 3 F and 3 O as neighbours. Its own record lists a doubt.", "r²SCAN+rVV10": 5.01, "HSE06-D3(BJ)": 4.92, "rev-vdW-DF2": 4.43, "RPBE": 3.23, "ωB97M-V": 4.89}, {"member": "2", "note": "[Al with 2 CF₃COO] → [vacancy] + AlF(CF₃COO)₂. It starts from a rebuilt surface, 0.97 eV below the prepared one in r²SCAN+rVV10, in which the Al atom has moved 5.5 Å and has 3 F and 3 O as neighbours. Its own record lists a doubt.", "r²SCAN+rVV10": 5.42, "HSE06-D3(BJ)": 5.37, "rev-vdW-DF2": 4.83, "RPBE": 3.22, "ωB97M-V": 5.36}, {"member": "3", "note": "[Al with 3 CF₃COO] → [vacancy] + Al(CF₃COO)₃. It starts from a rebuilt surface, 0.97 eV below the prepared one in r²SCAN+rVV10, in which the Al atom has moved 5.5 Å and has 3 F and 3 O as neighbours. Its own record lists a doubt.", "r²SCAN+rVV10": 5.31, "HSE06-D3(BJ)": 5.17, "rev-vdW-DF2": 4.64, "RPBE": 2.48, "ωB97M-V": 5.3}], "agreement": {"margin": 0.03, "all methods but RPBE": {"on_each_member's_sign": {"agree": 3, "disagree": 0}, "on_each_pair's_order": {"agree": 3, "disagree": 0}}, "all methods": {"on_each_member's_sign": {"agree": 3, "disagree": 0}, "on_each_pair's_order": {"agree": 1, "disagree": 1, "too_close_to_tell": 1}}, "HSE06-D3(BJ) against r²SCAN+rVV10": {"on_each_member's_sign": {"agree": 3, "disagree": 0}, "on_each_pair's_order": {"agree": 3, "disagree": 0}, "mean_difference": -0.0933, "mean_absolute_difference_as_percent_of_the_mean_size": 1.8, "mean_absolute_difference_in_changes_between_members_as_percent_of_their_mean_size": 22.0}, "rev-vdW-DF2 against r²SCAN+rVV10": {"on_each_member's_sign": {"agree": 3, "disagree": 0}, "on_each_pair's_order": {"agree": 3, "disagree": 0}, "mean_difference": -0.613, "mean_absolute_difference_as_percent_of_the_mean_size": 11.7, "mean_absolute_difference_in_changes_between_members_as_percent_of_their_mean_size": 22.0}, "ωB97M-V against r²SCAN+rVV10": {"on_each_member's_sign": {"agree": 3, "disagree": 0}, "on_each_pair's_order": {"agree": 3, "disagree": 0}, "mean_difference": -0.0633, "mean_absolute_difference_as_percent_of_the_mean_size": 1.2, "mean_absolute_difference_in_changes_between_members_as_percent_of_their_mean_size": 26.8}, "RPBE against r²SCAN+rVV10": {"on_each_member's_sign": {"agree": 3, "disagree": 0}, "on_each_pair's_order": {"agree": 1, "disagree": 1, "too_close_to_tell": 1}, "mean_difference": -2.27, "mean_absolute_difference_as_percent_of_the_mean_size": 43.3, "mean_absolute_difference_in_changes_between_members_as_percent_of_their_mean_size": 256.1}}}, {"quantity": "the energy of the whole removal from this site, in eV", "methods_and_checks": ["A model of a step in thermal atomic layer etching. Materials and reagents are varied systematically, so this pair needn't be a known or workable etch. Each value is the energy of its equation's right side less the left, so a large positive one is a very unfavourable step. What isn't in square brackets is a gas. Each gas is the one written molecule, though some would condense or form dimers, as those of Al and Ga do strongly. Plane-wave PAW DFT, with no zero-point terms. Learned potentials proposed the structures, r²SCAN+rVV10 converged them, and any other method is a single point on those. RPBE has no dispersion term, so can put a state that dispersion binds, as it does a large adsorbed molecule, far too high. This sort missed our check against the temperatures at which chlorosilanes and TiCl₄ begin to etch fluoride powders, which tests only an order. Over 17 cases, the energy of an atom's whole removal from one flat face in r²SCAN+rVV10 put 28 of 38 like pairs (74%) in the measured order, where the mark was 75% and chance gives 50%. Those cases rest on seven slabs, and no other ligand or sort of surface was tested. With two or more ligands on the atom, one search alone can miss a far lower form. "], "members": [{"member": "1", "note": "[surface] + CF₃COOH → [vacancy] + AlF₂(CF₃COO) + HF. It starts from a rebuilt surface, 0.97 eV below the prepared one in r²SCAN+rVV10, in which the Al atom has moved 5.5 Å and has 3 F and 3 O as neighbours. Its own record lists a doubt.", "r²SCAN+rVV10": 4.22, "HSE06-D3(BJ)": 4.06, "rev-vdW-DF2": 3.73, "RPBE": 2.79, "ωB97M-V": 4.09}, {"member": "2", "note": "[surface] + 2 CF₃COOH → [vacancy] + AlF(CF₃COO)₂ + 2 HF. It starts from a rebuilt surface, 0.97 eV below the prepared one in r²SCAN+rVV10, in which the Al atom has moved 5.5 Å and has 3 F and 3 O as neighbours. Its own record lists a doubt.", "r²SCAN+rVV10": 4.37, "HSE06-D3(BJ)": 4.21, "rev-vdW-DF2": 3.93, "RPBE": 3.08, "ωB97M-V": 4.25}, {"member": "3", "note": "[surface] + 3 CF₃COOH → [vacancy] + Al(CF₃COO)₃ + 3 HF. It starts from a rebuilt surface, 0.97 eV below the prepared one in r²SCAN+rVV10, in which the Al atom has moved 5.5 Å and has 3 F and 3 O as neighbours. Its own record lists a doubt.", "r²SCAN+rVV10": 4.38, "HSE06-D3(BJ)": 4.25, "rev-vdW-DF2": 4.01, "RPBE": 3.34, "ωB97M-V": 4.26}], "agreement": {"margin": 0.03, "all methods but RPBE": {"on_each_member's_sign": {"agree": 3, "disagree": 0}, "on_each_pair's_order": {"agree": 2, "disagree": 0, "too_close_to_tell": 1}}, "all methods": {"on_each_member's_sign": {"agree": 3, "disagree": 0}, "on_each_pair's_order": {"agree": 2, "disagree": 0, "too_close_to_tell": 1}}, "HSE06-D3(BJ) against r²SCAN+rVV10": {"on_each_member's_sign": {"agree": 3, "disagree": 0}, "on_each_pair's_order": {"agree": 2, "disagree": 0, "too_close_to_tell": 1}, "mean_difference": -0.15, "mean_absolute_difference_as_percent_of_the_mean_size": 3.5, "mean_absolute_difference_in_changes_between_members_as_percent_of_their_mean_size": 18.8}, "rev-vdW-DF2 against r²SCAN+rVV10": {"on_each_member's_sign": {"agree": 3, "disagree": 0}, "on_each_pair's_order": {"agree": 2, "disagree": 0, "too_close_to_tell": 1}, "mean_difference": -0.433, "mean_absolute_difference_as_percent_of_the_mean_size": 10.0, "mean_absolute_difference_in_changes_between_members_as_percent_of_their_mean_size": 75.0}, "ωB97M-V against r²SCAN+rVV10": {"on_each_member's_sign": {"agree": 3, "disagree": 0}, "on_each_pair's_order": {"agree": 2, "disagree": 0, "too_close_to_tell": 1}, "mean_difference": -0.123, "mean_absolute_difference_as_percent_of_the_mean_size": 2.9, "mean_absolute_difference_in_changes_between_members_as_percent_of_their_mean_size": 6.2}, "RPBE against r²SCAN+rVV10": {"on_each_member's_sign": {"agree": 3, "disagree": 0}, "on_each_pair's_order": {"agree": 2, "disagree": 0, "too_close_to_tell": 1}, "mean_difference": -1.25, "mean_absolute_difference_as_percent_of_the_mean_size": 29.0, "mean_absolute_difference_in_changes_between_members_as_percent_of_their_mean_size": 243.7}}}]}